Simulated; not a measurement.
{"material": "amorphous SiO₂/largely crystalline HfO₂ with an oxide layer of 50% Ga and 50% Ta", "family": "dipole layers between amorphous silica and largely crystalline hafnia", "design": {"dopant": "Ta", "codopant": "Ga", "share": 50}, "added_cations_1e14_per_cm2": {"Ga": 3.63, "Ta": 3.63}, "method": "Learned potentials made this structure. NEP89 quenched the two films, and PET-MAD relaxed them, and then, with every mass set to 25 u, melted the middle of the stack at 5000 K, held it at 3200 K for 4.5 ps, cooled it to 1400 K in 9 ps and then to 100 K, and relaxed it. r²SCAN at 500 eV (PAW, Γ point, dipole correction) then relaxed it for up to 12 steps, towards 0.12 eV/Å. Atoms tagged 0 stayed where the potentials put them, and those tagged 2 moved as one body. The undoped stacks' and crystalline oxides' values were calculated beforehand in the DFT code, with the same PAW files. A threshold shift is the vacuum step of a blank, which is the same stack with a layer of HfO₂, less this stack's.", "check_against_measurements": "This method missed its check: for six elements, differences between mean shifts were 0.32 V off, where 0.25 was allowed and predicting no change gives 0.44. That supports a large change's direction, and not its size. The other quantities are unchecked. No measured shift was compared for Ga.", "limits": "There is no silicon channel, gate metal or fixed charge, and the layer was put at the interface by hand. The potentials have no explicit long-range electrostatics. PET-MAD's energies favour large dipoles more than r²SCAN's do, so it probably exaggerates differences between layers. The slab's free faces can set its gap. The melt's height is fixed by an assumed volume for each oxide, which the added thickness mostly repeats.", "note": "This is one small glass. Its step scatters from glass to glass by 0.6 to 1.2 V, depending on the layer, so only the mean of many is a prediction. A state's shares are as the DFT code divides it among the atoms, and another division would give other shares.", "zero_of_the_shifts": "The blank only adds HfO₂ to HfO₂, which should shift nothing, yet its vacuum step lies 0.26 ± 0.05 V from that of the stack with no layer, for an unknown cause. So the zero of these shifts is unsure by about that much, and those from the blank were mostly more negative than the measured ones.", "threshold_shift_of_all_cells_V": {"mean": 0.022, "standard_error": 0.058, "cells": 127, "mean_from_the_stack_with_no_layer": 0.29}, "r2SCAN": {"vacuum_step_hafnia_less_silica_eV": -1.779, "slab_gap_eV": 3.83, "highest_filled_state_shares": {"O": 0.94, "Si": 0.0, "Hf": 0.0, "Ta": 0.01, "Ga": 0.05}, "lowest_empty_state_shares": {"O": 0.36, "Si": 0.0, "Hf": 0.15, "Ta": 0.48, "Ga": 0.01}, "threshold_shift_V": 0.083, "largest_force_left_eV_per_angstrom": 0.092, "dopants": {"Ga": {"effective_coordination_number": 3.73, "oxygen_bond_angstrom": 1.838, "share_of_its_oxygens_on_Si": 0.33, "share_of_its_oxygens_on_Hf": 0.42}, "Ta": {"effective_coordination_number": 4.99, "oxygen_bond_angstrom": 1.928, "share_of_its_oxygens_on_Si": 0.45, "share_of_its_oxygens_on_Hf": 0.5}}, "Si_O_Si_bridges": 41, "oxygens_on_one_Si": 14, "O_O_bonds": 0}, "structure_from_the_learned_potentials": {"cell_angstrom": [10.5, 10.5, 29.0], "elements": "O O O O O Si Si O O O O O O O Si O O Si O O O Si Si Si Si O O Si O O O Si O Si O O O O O O O Si O O O Si O Si O O Si Si O O Si O Si O O Si Si O O O Si O Si O O Si O Si O O O O Hf Hf O Hf Hf O O O O O O O O Hf O O Hf Hf O Hf O Hf Hf O O O Hf O Hf Hf O Hf O Hf O O O O Hf O Hf Hf O Hf O Hf O Hf O O O O O O O O O O O O O O O Hf Hf Hf O O Ta Ta Ga Ga O O O O Ga Ga O O Ta O O O O O O O O O Ta O", "tags": "000100001100000111100001011101001111100100100110101111101101001110011110211212212211111222212122211111211222112122121222111211122212112221212112111111111111111111111111", "positions_angstrom": [[8.595, 2.858, 5.129], [7.49, 2.323, 7.44], [4.572, 2.184, 7.724], [4.558, 4.774, 12.123], [8.938, 7.068, 8.381], [7.246, 3.088, 6.031], [4.482, 1.883, 6.135], [7.182, 4.684, 6.313], [7.689, 3.032, 11.399], [3.668, 0.581, 9.636], [0.291, 10.341, 7.794], [3.583, 8.041, 5.678], [9.866, 8.601, 6.088], [5.073, 6.066, 6.242], [10.054, 2.414, 5.732], [9.933, 4.726, 11.468], [1.714, 5.351, 12.456], [4.827, 1.647, 9.252], [4.811, 2.776, 10.435], [5.875, 2.416, 5.451], [7.478, 7.368, 6.279], [3.532, 6.531, 6.282], [8.811, 2.454, 8.362], [5.4, 5.902, 12.919], [6.568, 6.095, 6.816], [8.86, 3.782, 9.241], [2.111, 9.133, 10.483], [1.418, 2.165, 12.587], [2.935, 6.519, 7.802], [3.354, 4.719, 9.825], [10.207, 0.818, 5.394], [3.209, 9.513, 6.265], [2.444, 8.75, 13.09], [9.953, 0.151, 11.573], [0.387, 1.504, 11.51], [2.707, 7.286, 17.701], [8.984, 1.157, 9.268], [2.65, 5.409, 5.468], [6.499, 6.269, 8.437], [1.708, 1.022, 13.779], [4.184, 0.282, 5.89], [2.167, 3.931, 6.009], [1.088, 5.7, 9.669], [8.343, 9.506, 7.906], [10.048, 2.59, 7.342], [7.664, 6.786, 9.433], [4.09, 0.625, 14.724], [9.527, 10.202, 8.804], [7.783, 5.672, 10.583], [0.786, 3.398, 5.306], [3.77, 3.832, 11.105], [1.346, 8.666, 11.864], [9.92, 9.667, 10.248], [4.599, 8.587, 9.971], [0.694, 5.75, 11.267], [2.064, 4.099, 7.643], [3.353, 9.495, 9.482], [2.21, 5.704, 15.377], [1.741, 9.798, 5.67], [8.545, 4.252, 10.76], [8.673, 8.107, 7.112], [3.147, 9.31, 7.867], [0.492, 7.336, 11.554], [5.514, 7.289, 12.099], [5.828, 8.5, 11.043], [3.262, 2.797, 5.604], [2.335, 5.307, 8.714], [7.175, 8.12, 10.201], [4.694, 6.112, 14.397], [5.426, 1.571, 14.662], [0.233, 9.65, 12.545], [0.245, 10.005, 6.204], [4.006, 2.726, 23.804], [5.169, 0.979, 18.35], [2.544, 6.271, 20.033], [1.564, 2.726, 23.864], [9.041, 1.04, 19.731], [2.714, 4.475, 23.439], [9.214, 7.975, 21.85], [1.098, 9.862, 18.143], [0.125, 6.224, 22.34], [9.254, 9.73, 23.8], [5.115, 6.145, 19.956], [10.353, 6.217, 20.207], [0.089, 8.014, 18.245], [5.096, 9.693, 20.203], [2.624, 2.668, 20.005], [9.254, 2.729, 23.803], [6.812, 2.727, 23.857], [2.713, 0.975, 23.438], [6.494, 0.978, 22.039], [4.776, 3.693, 18.159], [7.96, 4.477, 23.431], [3.664, 4.42, 19.702], [1.564, 9.723, 23.863], [0.127, 2.727, 22.334], [9.216, 0.983, 21.846], [1.167, 2.666, 18.368], [3.651, 0.898, 19.711], [10.377, 9.793, 20.149], [9.94, 4.84, 18.032], [10.318, 0.926, 18.168], [2.713, 7.974, 23.44], [9.458, 0.915, 15.214], [1.1, 6.198, 18.588], [5.375, 6.227, 22.33], [6.489, 4.478, 22.04], [7.96, 7.976, 23.432], [7.628, 1.227, 17.994], [6.249, 4.771, 15.368], [3.966, 0.978, 21.852], [9.991, 5.502, 14.927], [6.813, 6.228, 23.856], [4.006, 9.73, 23.81], [9.084, 8.106, 19.689], [3.965, 7.981, 21.853], [3.823, 7.851, 19.657], [7.963, 0.978, 23.43], [1.242, 0.976, 22.048], [0.129, 9.725, 22.333], [7.734, 8.256, 18.108], [8.82, 4.543, 19.771], [5.155, 2.654, 20.299], [5.376, 2.727, 22.331], [7.772, 2.678, 20.081], [2.131, 4.485, 18.3], [10.316, 2.829, 20.03], [1.24, 4.478, 22.053], [1.566, 6.224, 23.871], [4.009, 6.227, 23.807], [2.599, 9.517, 19.524], [6.814, 9.728, 23.858], [3.764, 8.486, 15.4], [5.052, 5.823, 16.849], [9.211, 4.483, 21.848], [3.962, 4.481, 21.85], [9.254, 6.226, 23.811], [7.892, 6.392, 19.832], [1.242, 7.971, 22.051], [6.395, 9.807, 18.585], [5.375, 9.728, 22.334], [6.587, 6.509, 18.209], [7.824, 9.885, 19.981], [6.491, 7.978, 22.041], [2.709, 9.876, 14.639], [6.805, 1.26, 11.539], [0.429, 1.876, 15.075], [9.108, 4.881, 16.32], [6.287, 1.058, 9.663], [8.462, 0.525, 12.028], [0.661, 3.171, 13.647], [7.566, 5.976, 16.472], [8.054, 1.581, 16.07], [0.992, 5.001, 14.121], [2.354, 1.044, 18.131], [0.88, 2.909, 16.441], [3.583, 6.713, 16.012], [7.167, 4.418, 18.5], [6.529, 0.773, 15.517], [5.226, 8.162, 18.179], [5.85, 1.729, 13.077], [5.214, 3.073, 15.215], [6.758, 5.22, 13.5], [7.891, 3.452, 15.964], [1.534, 9.878, 16.087], [6.037, 9.934, 11.741], [6.262, 2.698, 18.733], [2.655, 2.855, 11.824]]}, "structure_after_r2SCAN": {"cell_angstrom": [10.5, 10.5, 29.0], "elements": "O O O O O Si Si O O O O O O O Si O O Si O O O Si Si Si Si O O Si O O O Si O Si O O O O O O O Si O O O Si O Si O O Si Si O O Si O Si O O Si Si O O O Si O Si O O Si O Si O O O O Hf Hf O Hf Hf O O O O O O O O Hf O O Hf Hf O Hf O Hf Hf O O O Hf O Hf Hf O Hf O Hf O O O O Hf O Hf Hf O Hf O Hf O Hf O O O O O O O O O O O O O O O Hf Hf Hf O O Ta Ta Ga Ga O O O O Ga Ga O O Ta O O O O O O O O O Ta O", "tags": "000100001100000111100001011101001111100100100110101111101101001110011110211212212211111222212122211111211222112122121222111211122212112221212112111111111111111111111111", "positions_angstrom": [[8.595, 2.858, 5.129], [7.49, 2.323, 7.44], [4.572, 2.184, 7.724], [4.746, 4.74, 12.018], [8.938, 7.068, 8.381], [7.246, 3.088, 6.031], [4.482, 1.883, 6.135], [7.182, 4.684, 6.313], [7.791, 3.013, 11.36], [3.723, 0.592, 9.652], [0.291, 10.341, 7.794], [3.583, 8.041, 5.678], [9.866, 8.601, 6.088], [5.073, 6.066, 6.242], [10.054, 2.414, 5.732], [9.999, 4.728, 11.468], [1.921, 5.309, 12.286], [4.89, 1.632, 9.22], [4.962, 2.85, 10.282], [5.875, 2.416, 5.451], [7.478, 7.368, 6.279], [3.532, 6.531, 6.282], [8.811, 2.454, 8.362], [5.655, 5.849, 12.742], [6.568, 6.095, 6.816], [8.897, 3.797, 9.22], [2.14, 9.12, 10.418], [1.632, 2.121, 12.409], [2.935, 6.519, 7.802], [3.427, 4.803, 9.78], [10.207, 0.818, 5.394], [3.209, 9.513, 6.265], [2.628, 8.697, 12.966], [10.066, 0.128, 11.56], [0.523, 1.462, 11.418], [3.186, 7.406, 17.496], [8.976, 1.157, 9.278], [2.65, 5.409, 5.468], [6.499, 6.269, 8.437], [2.06, 0.974, 13.546], [4.184, 0.282, 5.89], [2.167, 3.931, 6.009], [1.076, 5.689, 9.634], [8.343, 9.506, 7.906], [10.048, 2.59, 7.342], [7.683, 6.775, 9.413], [4.372, 0.652, 14.732], [9.527, 10.202, 8.804], [7.827, 5.672, 10.571], [0.786, 3.398, 5.306], [3.913, 3.864, 10.981], [1.453, 8.636, 11.826], [9.948, 9.655, 10.238], [4.659, 8.622, 9.952], [0.765, 5.735, 11.242], [2.064, 4.099, 7.643], [3.399, 9.509, 9.463], [2.532, 5.757, 15.269], [1.741, 9.798, 5.67], [8.616, 4.262, 10.748], [8.673, 8.107, 7.112], [3.147, 9.31, 7.867], [0.575, 7.308, 11.578], [5.656, 7.265, 11.994], [5.914, 8.518, 10.983], [3.262, 2.797, 5.604], [2.335, 5.307, 8.714], [7.245, 8.146, 10.131], [5.003, 6.041, 14.24], [5.697, 1.577, 14.532], [0.366, 9.635, 12.523], [0.245, 10.005, 6.204], [4.571, 2.756, 23.505], [5.702, 1.007, 18.053], [3.078, 6.292, 19.749], [2.13, 2.755, 23.565], [9.576, 1.075, 19.438], [3.279, 4.504, 23.14], [9.779, 8.004, 21.551], [1.617, 9.86, 17.978], [0.691, 6.254, 22.041], [9.82, 9.759, 23.501], [5.652, 6.181, 19.676], [10.895, 6.22, 19.917], [0.59, 8.025, 17.982], [5.661, 9.736, 19.914], [3.195, 2.691, 19.711], [9.819, 2.759, 23.504], [7.378, 2.756, 23.558], [3.278, 1.004, 23.139], [7.059, 1.007, 21.74], [5.304, 3.71, 17.86], [8.525, 4.506, 23.132], [4.202, 4.461, 19.408], [2.13, 9.753, 23.564], [0.692, 2.756, 22.035], [9.782, 1.013, 21.547], [1.737, 2.661, 18.112], [4.215, 0.917, 19.427], [10.931, 9.819, 19.857], [10.417, 4.879, 17.742], [10.868, 0.954, 17.904], [3.278, 8.003, 23.141], [9.876, 0.894, 15.0], [1.615, 6.214, 18.296], [5.941, 6.257, 22.031], [7.055, 4.507, 21.741], [8.526, 8.005, 23.133], [8.149, 1.221, 17.702], [6.588, 4.769, 15.188], [4.531, 1.007, 21.553], [10.344, 5.515, 14.695], [7.379, 6.257, 23.556], [4.572, 9.759, 23.51], [9.595, 8.126, 19.396], [4.53, 8.01, 21.554], [4.342, 7.884, 19.38], [8.528, 1.007, 23.13], [1.807, 1.005, 21.749], [0.694, 9.754, 22.034], [8.251, 8.274, 17.823], [9.353, 4.579, 19.492], [5.726, 2.695, 19.998], [5.941, 2.756, 22.032], [8.323, 2.697, 19.767], [2.653, 4.507, 18.032], [10.872, 2.859, 19.75], [1.805, 4.507, 21.754], [2.132, 6.254, 23.572], [4.574, 6.257, 23.508], [3.142, 9.553, 19.336], [7.38, 9.757, 23.559], [4.174, 8.485, 15.119], [5.458, 5.884, 16.662], [9.776, 4.512, 21.548], [4.528, 4.51, 21.551], [9.82, 6.256, 23.512], [8.422, 6.435, 19.56], [1.807, 8.001, 21.752], [6.937, 9.836, 18.29], [5.94, 9.757, 22.035], [7.079, 6.553, 17.954], [8.38, 9.91, 19.685], [7.057, 8.007, 21.742], [3.032, 9.869, 14.452], [6.944, 1.227, 11.452], [0.859, 1.832, 14.932], [9.484, 4.888, 16.087], [6.339, 0.997, 9.614], [8.591, 0.53, 12.049], [0.968, 3.135, 13.512], [7.96, 5.988, 16.201], [8.445, 1.579, 15.77], [1.37, 4.956, 14.004], [2.899, 1.022, 17.869], [1.434, 2.925, 16.19], [3.982, 6.746, 15.793], [7.674, 4.479, 18.275], [6.911, 0.79, 15.237], [5.737, 8.213, 17.902], [5.908, 1.747, 12.912], [5.554, 3.078, 15.096], [7.032, 5.179, 13.291], [8.25, 3.447, 15.78], [1.901, 9.843, 15.897], [6.157, 9.915, 11.733], [6.804, 2.732, 18.422], [2.82, 2.826, 11.613]]}, "run_times": ["melt and quench of 2 cells with the learned potential PET-MAD, 64 runs (168 atoms): 1,980 to 5,431 s each on 4 vCPUs (AMD EPYC, Intel Xeon).", "r²SCAN relaxation, 128 runs (168 atoms): 87 to 1,129 s each on 16 vCPUs (AMD EPYC, Intel Xeon).", "HSE06 single point, 4 runs (168 atoms): 411 to 964 s each on 16 vCPUs (AMD EPYC, Intel Xeon)."]}